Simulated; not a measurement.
{"formula": "Pb2ZrTiO6", "space_group": "Cm", "property": "surface energy and band edges", "of": {"face": "(1 1 0)", "terminations": ["half a plane of Pb, with 4 O at 1.67 Å beneath it as cut", "half a plane of Pb, with O at 0.30 Å beneath it as cut"]}, "method": {"name": "r²SCAN on a slab", "program": "dft"}, "notes": ["The cut leaves half of one plane on each side, and a face that ends in a whole plane can have very different values.", "The cut breaks 12.0 Pb–O (2.38 to 2.69 Å), 3.0 Ti–O (2.37 Å) and 3.0 Zr–O (2.17 Å) bonds per nm², besides 9.0 Pb–O (2.82 to 2.97 Å) contacts, for the two new faces together.", "The slab's two sides differ, so its energy and stress are their means, and any pair of numbers is in the order of the terminations.", "The slab is bare and stoichiometric. A learned potential (PET-OMat) chose its cut.", "The values leave out spin–orbit coupling.", "The remaining notes are on the crystal's structure and ground state.", "In a wide-gap oxide of Ti, V, Nb, Ta, Mo or W, the gap in r²SCAN is typically 0 to 15% below the measured edge of absorption, by our tests.", "With spin–orbit coupling a gap in r²SCAN is usually too narrow, so it needn't be nearer the real one than the gap without."], "caution": "Some of these results are doubtful; see the notes after them.", "values": {"mean_surface_energy_J_per_m2": null, "ionisation_energy_eV": null, "electron_affinity_eV": null}, "structure": {"cell": {"a": 5.962, "b": 5.804, "c": 7.983, "beta": 90.44}, "sites": [["Pb", "2a", 0, 0, 0], ["Pb", "2a", 0.001, 0, 0.5207], ["Zr", "2a", 0.4454, 0, 0.2727], ["Ti", "2a", 0.4693, 0, 0.7731], ["O", "2a", 0.3984, 0, 0.0136], ["O", "2a", 0.4001, 0, 0.5399], ["O", "4b", 0.1559, 0.2506, 0.7797], ["O", "4b", 0.1641, 0.2363, 0.2844]], "relaxed_in": "r²SCAN", "starting_structure": "a calculated one from the Alexandria database", "slab": {"atoms": 100, "thickness_A": 20.8, "surface_cell": {"a": 7.98, "b": 8.32, "gamma": 89.7}}}, "ground_state": {"method": "r²SCAN", "program": "dft", "energy_above_hull_meV_per_atom": 29, "magnetic_order": "none"}, "notes_on_the_results": {"notes": ["Those differ slightly, which adds to the error of any difference between the runs, and can by itself fail a check.", "As cut, the slab has an electric field inside, from a polar cut or from charge that passes between its sides, and it wasn't relaxed. Another termination of this face needn't have one. Such a field tilts a slab's levels, and makes its energy depend on its thickness. So its figures are unreliable, and none is given as a value.", "The remaining notes are on the crystal's structure and ground state.", "Another structure of this formula, one from the Materials Project in space group P4mm, lies 8 meV per atom below the crystal."], "on_the_method": {"known_error": "None applies, since it gives no value."}}, "run_times": {"this_property": ["The learned potential PET-OMat, first guess at the structure, which DFT may not use (10 atoms): 7 s on 4 vCPUs (AMD EPYC).", "The learned potential PET-OMat, screening and relaxations of candidate slabs, 6 runs (at most 128 atoms): from 38 s (1 face) to 7.7 min (12 faces) on 16 vCPUs, summing to 15 min.", "r²SCAN single point (30 atoms, 25 k-points, cell with vacuum): 93 s on 4 vCPUs (AMD EPYC).", "r²SCAN single point (30 atoms, 169 k-points, cell with vacuum): 2.8 min on 16 vCPUs (AMD EPYC).", "r²SCAN single point, 8 runs: from 12 s (10 atoms, 100 k-points) to 36 s (40 atoms, 6 k-points, cell with vacuum) on 4 vCPUs (AMD EPYC), summing to 3.1 min.", "r²SCAN single point, 24 runs: from 9 s (20 atoms, 63 k-points) to 6.8 min (100 atoms, 49 k-points, cell with vacuum) on 16 vCPUs (AMD EPYC), summing to 38 min.", "r²SCAN relaxation in a fixed cell, 4 runs (9 k-points, cell with vacuum): from 29 s (40 atoms, 8 steps) to 59 s (60 atoms, 10 steps) on 16 vCPUs (AMD EPYC), summing to 2.7 min.", "r²SCAN single point with band energies, 2 runs (60 atoms, 12 k-points, bands at 29 k-points, cell with vacuum): 64 to 77 s each on 16 vCPUs (AMD EPYC).", "r²SCAN single point with band energies, 2 runs (10 atoms, bands at 1 k-point): 6 s (48 k-points) and 10 s (50 k-points) on 4 vCPUs (AMD EPYC).", "HSE06 single point with band energies (10 atoms, 48 k-points, bands at 1 k-point): 15 s on 16 vCPUs (AMD EPYC).", "HSE06 single point, 2 runs (40 atoms, 6 k-points, cell with vacuum): 38 to 47 s each on 16 vCPUs (AMD EPYC).", "Together these used 17 vCPU-hours.", "These runs were for 11 cuts of its faces together."]}}